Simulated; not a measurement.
{"material": "amorphous Ta₉₄Ga₆ oxide", "nominal_atomic_percent": {"Ga": 1.74, "O": 70.93, "Ta": 27.33}, "how_its_cells_were_made": "The learned potential PET-MAD-S 1.6 cooled 6 melts of about 102 atoms (starting temperature 4200 to 4500 K) at 92 to 99 K/ps, with its pressure corrected to DFT's, to 45% of their starting temperature, and then to 300 K in a few ps. VASP, in r²SCAN+rVV10 without spin, then relaxed each glass's atoms and volume at 0 K. Springs kept the hot anions from pairing. So fast a quench leaves more disorder than a real glass has, and the composition may really crystallise or unmix.", "cell": "Number 2 of 6. One cell's values scatter about the glass's.", "atoms_in_the_cell": {"Ga": 2, "O": 73, "Ta": 28}, "structure": {"method": "A learned potential's quench, last relaxed in r²SCAN+rVV10 by our DFT code.", "cubic_cell_side_angstrom": 11.201, "positions_angstrom": {"Ga": [[6.15, 5.79, 1.79], [8.7, 4.59, 3.43]], "O": [[9.78, 10.75, 8.26], [0.04, 4.02, 5.79], [6.95, 4.54, 2.92], [2.56, 1.77, 0.57], [6.8, 2.62, 8.1], [10.31, 3.86, 0.07], [6.31, 9.86, 4.14], [7.39, 10.5, 8.85], [10.68, 9.74, 10.69], [8.79, 10.33, 0.91], [6.32, 2.34, 4.98], [10.49, 7.57, 1.38], [8.37, 0.23, 3.28], [5.69, 0.37, 7.22], [7.88, 7.12, 8.08], [8.44, 8.71, 10.25], [2.03, 2.37, 5.1], [4.65, 0.05, 9.92], [0.78, 7.15, 10.34], [3.09, 8.5, 9.81], [4.4, 7.32, 5.52], [6.49, 5.8, 6.1], [10.25, 7.3, 6.43], [4.6, 9.2, 7.42], [10.87, 11.09, 2.33], [9.38, 6.1, 10.13], [7.58, 0.87, 10.83], [7.24, 3.53, 10.61], [0.58, 5.94, 3.97], [0.57, 8.6, 3.32], [3.85, 6.49, 7.98], [8.97, 1.97, 1.51], [4.41, 2.81, 10.03], [8.07, 0.02, 5.98], [9.19, 8.77, 3.21], [2.23, 11.14, 2.78], [8.89, 6.2, 4.41], [5.8, 7.35, 2.71], [5.98, 5.71, 9.49], [6.33, 1.94, 2.18], [3.97, 2.12, 3.14], [8.97, 4.84, 6.88], [5.85, 8.39, 9.61], [2.76, 1.64, 8.16], [4.69, 4.62, 1.92], [1.47, 4.97, 0.4], [9.78, 5.4, 2.21], [4.85, 4.17, 7.6], [8.93, 2.12, 6.7], [7.75, 8.3, 5.62], [3.88, 6.17, 11.18], [0.49, 2.38, 2.71], [2.61, 5.21, 5.88], [4.7, 4.39, 4.7], [1.28, 9.31, 0.91], [0.52, 8.83, 8.37], [7.1, 6.56, 0.5], [9.31, 3.08, 8.98], [0.19, 4.65, 8.72], [0.73, 10.81, 6.64], [6.25, 10.28, 1.48], [10.01, 1.04, 10.4], [1.97, 10.93, 9.93], [10.64, 0.93, 4.84], [0.15, 1.88, 7.28], [9.18, 2.99, 4.01], [3.74, 9.29, 3.9], [1.87, 8.36, 5.93], [9.97, 9.8, 5.64], [3.16, 10.98, 5.95], [2.32, 4.11, 2.89], [2.56, 7.07, 2.32], [3.86, 9.16, 1.44]], "Ta": [[3.13, 1.16, 9.98], [5.33, 9.1, 2.64], [0.13, 8.76, 6.57], [8.98, 2.62, 10.78], [5.61, 10.22, 8.66], [7.43, 0.59, 1.55], [1.27, 8.97, 10.1], [10.42, 9.51, 1.48], [2.23, 9.13, 2.54], [8.19, 9.75, 4.58], [1.49, 4.39, 4.71], [5.83, 3.75, 9.29], [4.58, 5.49, 6.29], [6.98, 1.58, 6.54], [8.96, 10.67, 10.05], [2.87, 5.46, 1.52], [2.26, 1.76, 2.43], [10.03, 0.45, 6.62], [11.12, 5.4, 10.42], [10.26, 3.61, 7.45], [3.63, 8.98, 5.82], [8.21, 6.53, 6.34], [10.04, 1.53, 3.19], [10.34, 6.91, 3.18], [1.96, 1.1, 6.51], [7.74, 7.06, 10.01], [5.47, 3.24, 3.42], [4.4, 7.09, 9.61]]}}, "density": {"method": "The volume that VASP's r²SCAN+rVV10 gave after the learned potential's quench.", "known_error": "It was 4% from the measured density (root mean square) in 45 oxide glasses and dense films.", "g_per_cm3": 7.53}, "thermal_conductivity": {"method": "Calculated by the harmonic theory of Allen and Feldman, in r²SCAN+rVV10 without spin, by our plane-wave PAW DFT code. That relaxed the cell's atoms again at its volume, to 0.003 eV/Å, and found its force constants by perturbation theory, at 500 eV and Γ. They were interpolated to 4×4×4 wavevectors, with the long-ranged forces of the Born charges. A mode's diffusivity sums its couplings to the others by the heat flux, and we gave that sum's delta function a Gaussian's standard deviation of 1 meV, which is four spacings of the lower half of the modes. The modes have Bose–Einstein statistics, and the structure is frozen at every temperature. Anharmonicity, the long free paths of sound waves, any electrons' heat and a film's interfaces are left out.", "known_error": "It usually reads low, and it failed its check on films. For about 55 bulk oxide glasses at room temperature, it gave a median 0.8 of the measured value, and 0.65 to 1.1 for eight in ten. About a quarter of those were measured as diffusivities, which we multiplied by our own heat capacities. For 19 oxide and nitride films the median was 0.8 too, but that range was 0.5 to 1.6, and it predicted the changes between one laboratory's films no better than assuming none. In–Zn and In–Ga–Zn oxides read 0.45 to 0.75, and no oxide of Hf or Zr could be checked. Other temperatures are nearly unchecked, and the cold values can be much lower still, as Si₃N₄'s was at 100 K.", "cautions": ["Some of these results are doubtful; see the notes after them."], "at_300_k_w_per_m_k": 0.792, "along_x_y_and_z_at_300_k_w_per_m_k": [0.779, 0.817, 0.78], "by_temperature_w_per_m_k": {"100 K": 0.432, "150 K": 0.573, "200 K": 0.67, "250 K": 0.74, "300 K": 0.792, "400 K": 0.861, "500 K": 0.902, "600 K": 0.927}, "notes_on_the_results": {"cautions": ["In this cell, some interpolated modes away from Γ are imaginary, and are left out."]}}, "dielectric_response": {"method": "Perturbation theory in r²SCAN+rVV10 by our DFT code, on a shifted 2×2×2 mesh, with the ions' part from the harmonic modes at Γ. One soft mode can dominate that part in a cell.", "known_error": "These weren't themselves checked against measurements. In 356 oxide cells both constants were a median 2% above those of a method in VASP, whose static constant erred by about 25% against measured oxides. That one was 1.6 to 1.8 times too high for five of nine films with much La or Zr, and only 0.4 to 0.6 of the four highest measured constants, those of Nb₂O₅, SrTa₂O₆, LaLuO₃ and a bismuth borate.", "electronic_dielectric_constant": 4.44, "static_dielectric_constant": 23.1, "mean_born_charges_e": {"Ga": 3.29, "O": -2.6, "Ta": 6.55}}, "run_times": ["r²SCAN+rVV10 relaxation, perturbation theory with a field and Allen–Feldman sums in our DFT code (103 atoms): 648 s on 16 vCPUs (AMD EPYC)."]}